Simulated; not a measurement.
{"formula": "NdOF", "space_group": "R-3m", "property": "Seebeck coefficient against doping and temperature", "of": {"carriers": "holes"}, "method": {"name": "Boltzmann equation at a constant relaxation time, on HSE06's bands without spin–orbit coupling, as our own script fitted them to its levels and r²SCAN's", "program": "Our DFT code and BoltzTraP2 26.3.1", "known_error": "In our only tests with gaps over 1 eV in r²SCAN, on three oxides and TiCoSb, whose gaps reach 2.2 eV, it fell short of all 14 measured coefficients, typically by a third. Those tests were with spin–orbit coupling."}, "notes": ["BoltzTraP2 interpolated the bands from 113 k-points that symmetry leaves distinct, and misses further points near the edges by about 1 meV.", "Each mass is that of one parabolic band with as many holes and the same conductivity or Seebeck coefficient.", "While one sign of carrier conducts, the coefficient depends on how the relaxation time changes with energy, and not on its length. The second set of values has scattering in proportion to the density of states, which in doped crystals missed measurements by more, nearly always falling short, and sometimes had the wrong sign.", "Doping only moves the Fermi level in the static crystal's bands, which is crude at 10²¹ per cm³. Phonon drag and polarons are left out, and whether the crystal can be so doped or so heated isn't calculated.", "The remaining notes are on the crystal's structure and ground state.", "Nd is calculated as trivalent, with its 4f electrons held in the core, so their moment and levels are left out. Its PAW file is pslibrary's, regenerated with an added f projector that was set by agreement with VASP.", "The gap in r²SCAN is usually too narrow, but the 4f levels that are left out, above all Pr's and Tb's, can really lie inside a wide gap, and make the real one narrower still."], "caution": "Some of these results are doubtful; see the notes after them.", "values": {"net_doping_per_cm3": [1e+18, 1e+19, 1e+20, 1e+21], "seebeck_coefficient_microvolt_per_K": {"300 K": [709, 511, 312, 119], "600 K": [767, 569, 370, 173], "900 K": [798, 600, 402, 203]}, "seebeck_coefficient_with_scattering_by_density_of_states_microvolt_per_K": {"300 K": [703, 504, 306, 113], "600 K": [756, 558, 359, 160], "900 K": [781, 583, 384, 183]}, "seebeck_coefficient_by_axis_microvolt_per_K": {"a": {"300 K": [709, 511, 312, 119], "600 K": [767, 568, 370, 172], "900 K": [797, 599, 400, 202]}, "c": {"300 K": [724, 527, 329, 143], "600 K": [944, 746, 550, 376], "900 K": [1014, 816, 617, 413]}}, "conductivity_over_relaxation_time_1e18_per_ohm_m_s": {"300 K": [0.012, 0.12, 1.2, 11], "600 K": [0.011, 0.11, 1.1, 11], "900 K": [0.0098, 0.098, 0.97, 9.3]}, "conductivity_over_relaxation_time_by_axis_1e18_per_ohm_m_s": {"a": {"300 K": [0.017, 0.17, 1.7, 17], "600 K": [0.016, 0.16, 1.6, 16], "900 K": [0.015, 0.15, 1.4, 14]}, "c": {"300 K": [3.5e-05, 0.00035, 0.0035, 0.037], "600 K": [6e-05, 0.0006, 0.0061, 0.074], "900 K": [0.00014, 0.0014, 0.015, 0.18]}}, "fermi_level_below_the_valence_band_top_eV": {"300 K": [-0.16, -0.1, -0.04, 0.04], "600 K": [-0.36, -0.24, -0.12, 0.02], "900 K": [-0.58, -0.4, -0.22, -0.02]}, "conductivity_mass_in_electron_masses": {"300 K": [2.4, 2.4, 2.4, 2.5], "600 K": [2.6, 2.6, 2.6, 2.7], "900 K": [2.9, 2.9, 2.9, 3.0]}, "seebeck_mass_in_electron_masses": {"300 K": [5.3, 5.3, 5.2, 4.4], "600 K": [4.2, 4.2, 4.1, 3.8], "900 K": [3.5, 3.5, 3.5, 3.3]}, "highest_power_factor_over_relaxation_time_1e10_W_per_m_K2_s": {"300 K": 18, "600 K": 32, "900 K": 38}, "doping_at_that_power_factor_per_cm3": {"300 K": 5e+20, "600 K": 1e+21, "900 K": 1e+21}, "seebeck_coefficient_at_that_power_factor_microvolt_per_K": {"300 K": 168, "600 K": 176, "900 K": 203}, "gap_of_these_bands_eV": 6.03}, "structure": {"cell": {"a": 3.967, "c": 19.748}, "sites": [["Nd", "6c", 0, 0, 0.242], ["O", "6c", 0, 0, 0.1216], ["F", "6c", 0, 0, 0.3698]], "relaxed_in": "r²SCAN", "starting_structure": "a measured one from the Crystallography Open Database"}, "ground_state": {"method": "r²SCAN", "program": "our DFT code", "energy_above_hull_meV_per_atom": 0, "magnetic_order_without_4f_moments": "none"}, "notes_on_the_results": {"notes": ["The bands are r²SCAN's, corrected by a fit to HSE06's own levels at 58 k-points. Near the edges the fit misses a point that is left out of it by about 2 meV, on average.", "The bands have a gap of 6.03 eV, against a gap of 4.96 eV in r²SCAN. The 4f electrons of Nd are held in the core. That leaves out their moments, which would scatter the carriers, and their levels, which may lie in the gap and trap them.", "Within 0.3 eV of their top, the valence bands have maxima at a point near k = (0.33, 0.33, 0) (2 valleys) and at Γ (one valley, 0.29 eV lower). Here k is in the reciprocal axes of the conventional cell. Valleys with a barrier of under 15 meV between them count as one.", "These bands leave out spin–orbit coupling, which our DFT code can't give with the PAW files that we made to hold 4f in the core. It would change the coefficient wherever it splits or moves a band's edge. In VASP's r²SCAN, the bands have a gap of 4.91 eV with it, and a gap of 4.93 eV without.", "The values without an axis are for grains of all orientations side by side. It can conduct under 5% as well along c as it does at best, so the coefficient there is of little use.", "The highest power factor is sought among the dopings of 10¹⁷ to 10²¹ per cm³ that give the coefficient the carriers' own sign, and leave the Fermi level within 0.5 eV of the gap. At 900 K it is still rising at one of those limits."]}, "run_times": {"this_property": ["Our DFT code, r²SCAN single point with band energies, 4 runs (6 atoms, 108 k-points): from 5 s (bands at 10 k-points) to 7 s (bands at 76 k-points) on 4 vCPUs (AMD EPYC), summing to 24 s.", "Gaussian-process model of a hybrid's correction to the bands, 3 runs: 1 to 2 s each on 4 vCPUs (AMD EPYC), summing to 4 s.", "Our DFT code, HSE06 single point with band energies, 2 runs (6 atoms, 64 k-points, light settings): 76 s (bands at 20 k-points) and 94 s (bands at 28 k-points) on 16 vCPUs (AMD EPYC).", "BoltzTraP2, band interpolation and Boltzmann transport (6 atoms, 4 bands, 113 irreducible k-points): 5 s on 4 vCPUs (AMD EPYC).", "BoltzTraP2, band interpolation and search for valleys (6 atoms, 4 bands, 113 irreducible k-points): 2 s on 4 vCPUs (AMD EPYC).", "Together these used 48 vCPU-minutes."]}}